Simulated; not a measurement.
{"material": "SrTiO₃/KTaO₃ on CaHfO₃(001)", "family": "junctions of perovskite oxides", "design": {"substrate": "CaHfO3", "face": "001", "first": "SrTiO3", "second": "KTaO3"}, "junction": "SrTiO₃/KTaO₃ on CaHfO₃(001)", "structure": "perovskite", "substrate": "CaHfO₃", "face": "(001)", "method": {"program": "dft", "version": "0.2.0 for most permittivities and relaxations of superlattices", "settings": "PAW at 520 eV. Each layer is relaxed in r²SCAN as a strained bulk crystal. Its band edges are those of a dielectric-dependent hybrid, which is PBE0 with its share of exact exchange set once to the inverse of the layer's electronic permittivity in r²SCAN. r²SCAN adds the shifts from a finer k-mesh and from spin–orbit coupling. The potentials at the atoms of an r²SCAN superlattice line up the two layers, whose middles are held while the interfaces relax, and the barriers are the mean of its two interfaces'."}, "check_against_measurements": {"summary": "The barrier for holes was compared with five measured junctions (Schafranek et al., 2011; Treske et al., 2015; Baniecki et al., 2017; Kim et al., 2019; Hoffmann et al., 2026), which are too few for a verdict. Two of the five are photoemission values that their authors think 0.3 and 0.4 eV too small, and two more junctions were left out since laboratories disagree. Its mean error was 0.58 eV in a value, more than the measured values' mean size of 0.34 eV, and 0.43 eV in a change between two junctions, which beats predicting no change (0.73 eV) only through one of the five. Two barriers calculated as 1.1 eV were measured as 0.16 and 0.30 eV, and one calculated as −0.54 eV as 0.15 eV. HSE06, which hadn't been chosen beforehand, did better on the same five, with 0.37 eV in a value and 0.16 eV in a change. The barrier for electrons did worse than predicting no change, with a mean error of 1.2 eV on six junctions, whose values were derived from valence offsets and gaps, or from tunnelling fits that their authors call underestimates (Kim et al., 2017 and 2019; Cho et al., 2021). Alloys and the gaps are unchecked.", "properties": {"barrier for holes": {"bar": "missed, with too few cases, an error in a change of 0.43 eV, against a bar of 0.35 and 0.73 for predicting no change, and an error in a value of 0.58 eV, against a bar of 0.17", "least_change_taken_as_resolved": "0.75 eV"}}, "failed": {"barrier for electrons": "an error in a change of 0.83 eV, against a bar of 0.13 and 0.27 for predicting no change"}}, "warnings": "An alloy is one small ordered cell, the interfaces are undoped, and the atoms don't vibrate. Whether a layer could be grown, or would relax its strain, separate or take another structure, is untested. Each bulk layer keeps a centre of inversion, so a ferroelectric is calculated unpolarised. The superlattice's free planes can polarise. In five junctions with a titanate, barring their moves in the plane changed the r²SCAN line-up by up to 0.05 eV. Relaxed in the DFT code's r²SCAN, eleven alloys' lattice constants lay from 0.1% below to 0.8% above the interpolated ones, so an alloy's strains can be out by that much. Two B cations in equal amounts are in rock-salt order, whose gap may be far from a random alloy's. The layers share an AO plane at one interface and a BO₂ plane at the other, and the barriers are the mean of the two. Those planes leave no charge even where the cations' valences differ, so any electron gas is left out.", "definitions": "The barrier for electrons is the second layer's conduction edge less the first's, and that for holes is the first's valence edge less the second's. Of the four methods, the last is the result, and the only one that the check against measurements speaks of. The substrate only sets the lattice in the plane. Strain is positive under tension, against a lattice that in an alloy is interpolated linearly between calculated ones.", "barriers_from_the_first_layer_into_the_second_eV": {"r²SCAN": {"electrons": 0.159, "holes": 0.24}, "HSE06": {"electrons": 0.022, "holes": 0.248}, "dielectric-dependent hybrid": {"electrons": 0.147, "holes": 0.399}, "that hybrid with spin–orbit coupling": {"electrons": 0.003, "holes": 0.401}}, "calculated_alignment": "between straddling and staggered, as one barrier is under 0.1 eV", "layers": [{"material": "SrTiO₃", "is_an_ordered_model_of_an_alloy": false, "strains_along_the_cell_vectors_in_the_plane_percent": [2.12, 2.12], "principal_strains_in_the_plane_percent": [2.12, 2.12], "strain_along_the_growth_percent": -1.32, "mean_bonds_A": {"Ti–O": 1.975}, "mean_B_O_B_angles_degrees": {"in the plane": 174.3, "across the plane": 171.3}, "electronic_permittivity_r2scan": 5.69, "share_of_exact_exchange": 0.176, "orbitals_of_the_edges_r2scan": {"valence": {"O 2p": 0.998}, "conduction": {"O 2p": 0.008, "Ti 3d": 0.992}}, "gap_eV": {"r²SCAN": 2.228, "HSE06": 3.31, "dielectric-dependent hybrid": 3.377, "that hybrid with spin–orbit coupling": 3.372}, "structure_before_relaxing_A": {"symbols": ["O", "O", "O", "O", "O", "O", "O", "O", "O", "O", "O", "O", "Ti", "Ti", "Ti", "Ti", "Sr", "Sr", "Sr", "Sr"], "cell": [[5.641, 0.0, 0.0], [0.0, 5.641, 0.0], [0.0, 0.0, 7.714376]], "positions": [[1.269225, 1.551275, -0.192862], [4.089725, 1.269225, 0.192862], [1.551275, 4.371775, -0.192862], [4.371775, 4.089725, 0.192862], [0.282046, 0.0, 1.928594], [2.538454, 2.8205, 1.928594], [1.269225, 1.551275, 4.05005], [4.089725, 1.269225, 3.664326], [1.551275, 4.371775, 4.05005], [4.371775, 4.089725, 3.664326], [-0.282046, 0.0, 5.785782], [3.102546, 2.8205, 5.785782], [0.0, 0.0, 0.0], [2.8205, 2.8205, 0.0], [0.0, 0.0, 3.857188], [2.8205, 2.8205, 3.857188], [2.8205, 0.0, 1.928594], [0.0, 2.8205, 1.928594], [2.8205, 0.0, 5.785782], [0.0, 2.8205, 5.785782]]}, "structure_after_relaxing_A": {"symbols": ["O", "O", "O", "O", "O", "O", "O", "O", "O", "O", "O", "O", "Ti", "Ti", "Ti", "Ti", "Sr", "Sr", "Sr", "Sr"], "cell": [[5.641, 0.0, 0.0], [0.0, 5.641, 0.0], [0.0, 0.0, 7.708922]], "positions": [[1.410163, 1.410343, 7.609786], [4.230663, 1.410157, 0.099137], [1.410337, 4.230843, 7.609786], [4.230837, 4.230657, 0.099137], [0.146222, 3e-05, 1.927231], [2.674278, 2.82053, 1.927231], [1.410163, 1.410343, 3.953598], [4.230663, 1.410157, 3.755325], [1.410337, 4.230843, 3.953598], [4.230837, 4.230657, 3.755325], [5.494778, -3e-05, 5.781692], [2.966722, 2.82047, 5.781692], [0.0, 0.0, 0.0], [2.8205, 2.8205, 0.0], [0.0, 0.0, 3.854461], [2.8205, 2.8205, 3.854461], [2.816479, -5e-05, 1.927231], [0.004021, 2.82045, 1.927231], [2.824521, 5e-05, 5.781692], [-0.004021, 2.82055, 5.781692]]}}, {"material": "KTaO₃", "is_an_ordered_model_of_an_alloy": false, "strains_along_the_cell_vectors_in_the_plane_percent": [-0.04, -0.04], "principal_strains_in_the_plane_percent": [-0.04, -0.04], "strain_along_the_growth_percent": 0.02, "mean_bonds_A": {"Ta–O": 1.995}, "mean_B_O_B_angles_degrees": {"in the plane": 180.0, "across the plane": 180.0}, "electronic_permittivity_r2scan": 4.91, "share_of_exact_exchange": 0.204, "orbitals_of_the_edges_r2scan": {"valence": {"O 2p": 1.0}, "conduction": {"Ta 5d": 1.0}}, "gap_eV": {"r²SCAN": 2.627, "HSE06": 3.58, "dielectric-dependent hybrid": 3.923, "that hybrid with spin–orbit coupling": 3.776}, "structure_before_relaxing_A": {"symbols": ["O", "O", "O", "O", "O", "O", "O", "O", "O", "O", "O", "O", "Ta", "Ta", "Ta", "Ta", "K", "K", "K", "K"], "cell": [[5.641, 0.0, 0.0], [0.0, 5.641, 0.0], [0.0, 0.0, 7.981697]], "positions": [[1.269225, 1.551275, -0.199553], [4.089725, 1.269225, 0.199553], [1.551275, 4.371775, -0.199553], [4.371775, 4.089725, 0.199553], [0.282036, 0.0, 1.995424], [2.538464, 2.8205, 1.995424], [1.269225, 1.551275, 4.190401], [4.089725, 1.269225, 3.791296], [1.551275, 4.371775, 4.190401], [4.371775, 4.089725, 3.791296], [-0.282036, 0.0, 5.986273], [3.102536, 2.8205, 5.986273], [0.0, 0.0, 0.0], [2.8205, 2.8205, 0.0], [0.0, 0.0, 3.990849], [2.8205, 2.8205, 3.990849], [2.8205, 0.0, 1.995424], [0.0, 2.8205, 1.995424], [2.8205, 0.0, 5.986273], [0.0, 2.8205, 5.986273]]}, "structure_after_relaxing_A": {"symbols": ["O", "O", "O", "O", "O", "O", "O", "O", "O", "O", "O", "O", "Ta", "Ta", "Ta", "Ta", "K", "K", "K", "K"], "cell": [[5.641, 0.0, 0.0], [0.0, 5.641, 0.0], [0.0, 0.0, 7.981359]], "positions": [[1.41024, 1.410261, 7.981319], [4.23074, 1.410239, 4e-05], [1.41026, 4.230761, 7.981319], [4.23076, 4.230739, 4e-05], [4.7e-05, 3.2e-05, 1.99534], [2.820453, 2.820532, 1.99534], [1.41024, 1.410261, 3.99072], [4.23074, 1.410239, 3.990639], [1.41026, 4.230761, 3.99072], [4.23076, 4.230739, 3.990639], [5.640953, -3.2e-05, 5.986019], [2.820547, 2.820468, 5.986019], [0.0, 0.0, 0.0], [2.8205, 2.8205, 0.0], [0.0, 0.0, 3.990679], [2.8205, 2.8205, 3.990679], [2.82051, 2.4e-05, 1.99534], [-1e-05, 2.820524, 1.99534], [2.82049, -2.4e-05, 5.986019], [1e-05, 2.820476, 5.986019]]}}], "superlattice": {"thicknesses_A": {"KTaO₃": 21.9, "SrTiO₃": 25.1}, "atoms_held": [1, 3, 6, 8, 11, 14, 17, 20, 23, 26, 29, 31, 34, 36, 39, 42, 45, 48, 51, 53, 56, 59, 63, 66, 70, 73, 76, 79, 82, 85, 89, 92, 95, 98, 102, 105, 108, 111, 115, 118], "structure_before_relaxing_A": {"symbols": ["O", "O", "O", "O", "O", "O", "O", "O", "O", "O", "O", "O", "O", "O", "O", "O", "O", "O", "O", "O", "O", "O", "O", "O", "O", "O", "O", "O", "O", "O", "O", "O", "O", "Ta", "Ta", "Ta", "Ta", "Ta", "Ta", "Ta", "Ta", "Ta", "Ta", "Ta", "K", "K", "K", "K", "K", "K", "K", "K", "K", "K", "K", "O", "O", "O", "O", "O", "O", "O", "O", "O", "O", "O", "O", "O", "O", "O", "O", "O", "O", "O", "O", "O", "O", "O", "O", "O", "O", "O", "O", "O", "O", "O", "O", "O", "O", "O", "O", "O", "O", "O", "Ti", "Ti", "Ti", "Ti", "Ti", "Ti", "Ti", "Ti", "Ti", "Ti", "Ti", "Ti", "Ti", "Sr", "Sr", "Sr", "Sr", "Sr", "Sr", "Sr", "Sr", "Sr", "Sr", "Sr", "Sr", "Sr"], "cell": [[5.641, 0.0, 0.0], [0.0, 5.641, 0.0], [0.0, 0.0, 47.002734]], "positions": [[1.41024, 1.410261, 47.002694], [1.41024, 1.410261, 7.981319], [1.41024, 1.410261, 15.962678], [4.23074, 1.410239, 7.981399], [4.23074, 1.410239, 15.962758], [1.41026, 4.230761, 47.002694], [1.41026, 4.230761, 7.981319], [1.41026, 4.230761, 15.962678], [4.23076, 4.230739, 7.981399], [4.23076, 4.230739, 15.962758], [4.7e-05, 3.2e-05, 1.99534], [4.7e-05, 3.2e-05, 9.976699], [4.7e-05, 3.2e-05, 17.958058], [2.820453, 2.820532, 1.99534], [2.820453, 2.820532, 9.976699], [2.820453, 2.820532, 17.958058], [1.41024, 1.410261, 3.99072], [1.41024, 1.410261, 11.972079], [1.41024, 1.410261, 19.953438], [4.23074, 1.410239, 3.990639], [4.23074, 1.410239, 11.971998], [4.23074, 1.410239, 19.953357], [1.41026, 4.230761, 3.99072], [1.41026, 4.230761, 11.972079], [1.41026, 4.230761, 19.953438], [4.23076, 4.230739, 3.990639], [4.23076, 4.230739, 11.971998], [4.23076, 4.230739, 19.953357], [5.640953, 5.640968, 5.986019], [5.640953, 5.640968, 13.967378], [2.820547, 2.820468, 5.986019], [2.820547, 2.820468, 13.967378], [2.820547, 2.820468, 21.948737], [0.0, -0.0, 0.0], [0.0, -0.0, 7.981359], [0.0, -0.0, 15.962718], [2.8205, 2.8205, 7.981359], [2.8205, 2.8205, 15.962718], [0.0, -0.0, 3.990679], [0.0, -0.0, 11.972038], [0.0, -0.0, 19.953397], [2.8205, 2.8205, 3.990679], [2.8205, 2.8205, 11.972038], [2.8205, 2.8205, 19.953397], [2.82051, 2.4e-05, 1.99534], [2.82051, 2.4e-05, 9.976699], [2.82051, 2.4e-05, 17.958058], [5.64099, 2.820524, 1.99534], [5.64099, 2.820524, 9.976699], [5.64099, 2.820524, 17.958058], [2.82049, 5.640976, 5.986019], [2.82049, 5.640976, 13.967378], [1e-05, 2.820476, 5.986019], [1e-05, 2.820476, 13.967378], [1e-05, 2.820476, 21.948737], [1.410163, 1.410343, 23.776831], [1.410163, 1.410343, 31.485753], [1.410163, 1.410343, 39.194675], [4.230663, 1.410157, 23.975104], [4.230663, 1.410157, 31.684026], [4.230663, 1.410157, 39.392948], [4.230663, 1.410157, 0.099137], [1.410337, 4.230843, 23.776831], [1.410337, 4.230843, 31.485753], [1.410337, 4.230843, 39.194675], [4.230837, 4.230657, 23.975104], [4.230837, 4.230657, 31.684026], [4.230837, 4.230657, 39.392948], [4.230837, 4.230657, 0.099137], [0.146222, 3e-05, 25.803198], [0.146222, 3e-05, 33.51212], [0.146222, 3e-05, 41.221042], [2.674278, 2.82053, 25.803198], [2.674278, 2.82053, 33.51212], [2.674278, 2.82053, 41.221042], [1.410163, 1.410343, 27.829565], [1.410163, 1.410343, 35.538487], [1.410163, 1.410343, 43.247409], [4.230663, 1.410157, 27.631292], [4.230663, 1.410157, 35.340214], [4.230663, 1.410157, 43.049136], [1.410337, 4.230843, 27.829565], [1.410337, 4.230843, 35.538487], [1.410337, 4.230843, 43.247409], [4.230837, 4.230657, 27.631292], [4.230837, 4.230657, 35.340214], [4.230837, 4.230657, 43.049136], [5.494778, 5.64097, 21.948737], [5.494778, 5.64097, 29.657659], [5.494778, 5.64097, 37.366581], [5.494778, 5.64097, 45.075503], [2.966722, 2.82047, 29.657659], [2.966722, 2.82047, 37.366581], [2.966722, 2.82047, 45.075503], [-0.0, -0.0, 23.875967], [-0.0, -0.0, 31.584889], [-0.0, -0.0, 39.293811], [2.8205, 2.8205, 23.875967], [2.8205, 2.8205, 31.584889], [2.8205, 2.8205, 39.293811], [2.8205, 2.8205, -0.0], [-0.0, -0.0, 27.730428], [-0.0, -0.0, 35.43935], [-0.0, -0.0, 43.148272], [2.8205, 2.8205, 27.730428], [2.8205, 2.8205, 35.43935], [2.8205, 2.8205, 43.148272], [2.816479, 5.64095, 25.803198], [2.816479, 5.64095, 33.51212], [2.816479, 5.64095, 41.221042], [0.004021, 2.82045, 25.803198], [0.004021, 2.82045, 33.51212], [0.004021, 2.82045, 41.221042], [2.824521, 5e-05, 21.948737], [2.824521, 5e-05, 29.657659], [2.824521, 5e-05, 37.366581], [2.824521, 5e-05, 45.075503], [5.636979, 2.82055, 29.657659], [5.636979, 2.82055, 37.366581], [5.636979, 2.82055, 45.075503]]}, "structure_after_relaxing_A": {"symbols": ["O", "O", "O", "O", "O", "O", "O", "O", "O", "O", "O", "O", "O", "O", "O", "O", "O", "O", "O", "O", "O", "O", "O", "O", "O", "O", "O", "O", "O", "O", "O", "O", "O", "Ta", "Ta", "Ta", "Ta", "Ta", "Ta", "Ta", "Ta", "Ta", "Ta", "Ta", "K", "K", "K", "K", "K", "K", "K", "K", "K", "K", "K", "O", "O", "O", "O", "O", "O", "O", "O", "O", "O", "O", "O", "O", "O", "O", "O", "O", "O", "O", "O", "O", "O", "O", "O", "O", "O", "O", "O", "O", "O", "O", "O", "O", "O", "O", "O", "O", "O", "O", "Ti", "Ti", "Ti", "Ti", "Ti", "Ti", "Ti", "Ti", "Ti", "Ti", "Ti", "Ti", "Ti", "Sr", "Sr", "Sr", "Sr", "Sr", "Sr", "Sr", "Sr", "Sr", "Sr", "Sr", "Sr", "Sr"], "cell": [[5.641, 0.0, 0.0], [0.0, 5.641, 0.0], [0.0, 0.0, 47.002734]], "positions": [[1.385783, 1.407719, 46.908334], [1.41024, 1.410261, 7.981319], [1.41039, 1.410005, 15.957858], [4.23074, 1.410239, 7.981399], [4.231906, 1.411253, 15.964181], [1.385803, 4.233303, 46.908334], [1.41026, 4.230761, 7.981319], [1.41041, 4.231017, 15.957858], [4.23076, 4.230739, 7.981399], [4.231926, 4.229725, 15.964181], [0.014038, 3.2e-05, 2.010038], [4.7e-05, 3.2e-05, 9.976699], [0.007913, 3.2e-05, 17.952736], [2.802014, 2.820532, 1.997927], [2.820453, 2.820532, 9.976699], [2.805926, 2.820532, 17.952191], [1.410209, 1.407648, 3.999827], [1.41024, 1.410261, 11.972079], [1.424504, 1.393421, 19.98898], [4.235122, 1.4086, 3.989098], [4.23074, 1.410239, 11.971998], [4.206994, 1.390001, 19.949368], [1.410229, 4.233374, 3.999827], [1.41026, 4.230761, 11.972079], [1.424524, 4.247601, 19.98898], [4.235142, 4.232378, 3.989098], [4.23076, 4.230739, 11.971998], [4.207014, 4.250977, 19.949368], [5.639033, 5.640968, 5.991242], [5.640953, 5.640968, 13.967378], [2.823356, 2.820468, 5.98911], [2.820547, 2.820468, 13.967378], [2.850215, 2.820468, 21.903378], [0.044405, 0.0, 0.056745], [0.0, 0.0, 7.981359], [0.004339, 0.0, 15.959636], [2.8205, 2.8205, 7.981359], [2.823212, 2.8205, 15.960502], [0.007383, 0.0, 4.018175], [0.0, 0.0, 11.972038], [0.033531, 0.0, 19.957508], [2.826316, 2.8205, 3.971112], [2.8205, 2.8205, 11.972038], [2.855438, 2.8205, 19.958484], [2.833971, 2.4e-05, 1.991224], [2.82051, 2.4e-05, 9.976699], [2.829279, 2.4e-05, 17.938848], [5.661275, 2.820524, 1.989357], [5.64099, 2.820524, 9.976699], [5.648603, 2.820524, 17.951283], [2.822201, 5.640976, 5.988277], [2.82049, 5.640976, 13.967378], [0.000941, 2.820476, 5.988269], [1e-05, 2.820476, 13.967378], [0.037899, 2.820476, 21.996591], [1.408912, 1.365541, 23.853414], [1.410163, 1.410343, 31.485753], [1.371056, 1.399476, 39.197016], [4.175564, 1.408242, 23.957835], [4.230663, 1.410157, 31.684026], [4.194744, 1.418663, 39.392926], [4.205522, 1.414311, -0.014845], [1.409086, 4.275645, 23.853414], [1.410337, 4.230843, 31.485753], [1.37123, 4.24171, 39.197016], [4.175738, 4.232572, 23.957835], [4.230837, 4.230657, 31.684026], [4.194918, 4.222151, 39.392926], [4.205696, 4.226503, -0.014845], [0.101363, 3e-05, 25.809126], [0.146222, 3e-05, 33.51212], [0.134232, 3e-05, 41.21957], [2.712559, 2.82053, 25.808916], [2.674278, 2.82053, 33.51212], [2.68027, 2.82053, 41.220749], [1.450213, 1.422032, 27.82138], [1.410163, 1.410343, 35.538487], [1.439269, 1.418102, 43.228428], [4.270536, 1.40099, 27.653757], [4.230663, 1.410157, 35.340214], [4.263735, 1.39917, 43.065243], [1.450387, 4.219154, 27.82138], [1.410337, 4.230843, 35.538487], [1.439443, 4.223084, 43.228428], [4.27071, 4.239824, 27.653757], [4.230837, 4.230657, 35.340214], [4.263909, 4.241644, 43.065243], [5.562391, 5.64097, 21.898969], [5.528466, 5.64097, 29.663883], [5.494778, 5.64097, 37.366581], [5.543253, 5.64097, 45.066862], [2.979818, 2.82047, 29.662886], [2.966722, 2.82047, 37.366581], [2.917003, 2.82047, 45.083305], [0.148591, 0.0, 23.893471], [0.0, 0.0, 31.584889], [0.092784, 0.0, 39.277243], [2.946137, 2.8205, 23.90427], [2.8205, 2.8205, 31.584889], [2.917675, 2.8205, 39.309834], [2.902733, 2.8205, 0.058035], [-0.10851, 0.0, 27.730504], [0.0, 0.0, 35.43935], [-0.09741, 0.0, 43.117785], [2.719485, 2.8205, 27.745039], [2.8205, 2.8205, 35.43935], [2.713952, 2.8205, 43.175535], [2.825809, 5.64095, 25.817873], [2.816479, 5.64095, 33.51212], [2.807257, 5.64095, 41.225504], [0.020343, 2.82045, 25.77636], [0.004021, 2.82045, 33.51212], [0.005995, 2.82045, 41.213444], [2.897975, 5e-05, 22.053803], [2.783535, 5e-05, 29.671769], [2.824521, 5e-05, 37.366581], [2.811998, 5e-05, 45.072784], [5.599027, 2.82055, 29.661946], [5.636979, 2.82055, 37.366581], [5.615588, 2.82055, 45.063132]]}}, "run_times": ["r²SCAN relaxation of a strained layer in the DFT code, 4 runs (20 atoms): 22 to 52 s each on 16 vCPUs (AMD EPYC, Intel Xeon).", "r²SCAN bands and permittivity of a strained layer in the DFT code, 2 runs (20 atoms): 81 to 121 s each on 16 vCPUs (Intel Xeon).", "r²SCAN, HSE06, dielectric-dependent hybrid and spin–orbit levels of a strained layer in the DFT code, 2 runs (20 atoms): 80 to 200 s each on 16 vCPUs (AMD EPYC, Intel Xeon).", "r²SCAN relaxation of the superlattice (120 atoms): 460 s on 16 vCPUs (Intel Xeon)."]}